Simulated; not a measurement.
{"formula": "MnPdTe2", "space_group": "R3m", "property": "relaxed structure and formation energy", "method": {"name": "r²SCAN+rVV10", "program": "dft", "known_error": "On layered crystals in our tests, it missed measured formation enthalpies by 0.08 eV per atom and volumes by 1.9% on average. Its competing phases and elements may have used any of our builds. Put on one zero, their energies agreed within 0.13 meV per atom in nine of ten, but about one magnetic run in fifty ended in another state."}, "notes": ["A learned potential took the relaxation's first steps, and DFT finished it. No distortion of lower symmetry was looked for, except any that an order of spins or orbitals brings, so the crystal may be unstable against one.", "The values with spin–orbit coupling rest on a further run, with no atom moved and the spins started along c. All the others leave it out.", "The hull is built from a list of measured and predicted phases of these elements, in the same method. Most of those were relaxed by a learned potential and then loosely by DFT, which in a few left the potential's cell as it was.", "In our tests the cohesive energies of 22 transition metals missed by 0.4 eV per atom on average, and a compound carries its elements' errors in proportion.", "The states at the Fermi level are averaged over about 0.1 eV.", "A label such as Te1 counts that element's sites, in the structure's order.", "Our list of phases has no other structure of this formula, so none was compared.", "r²SCAN+rVV10 can give a metal moments that are too large, or that the real one lacks, and can choose the wrong order."], "structure": {"cell": {"a": 4.12, "c": 20.916}, "sites": [["Mn", "3a", 0, 0, 0], ["Pd", "3a", 0, 0, 0.2629], ["Te", "3a", 0, 0, 0.3931], ["Te", "3a", 0, 0, 0.8723]], "relaxed_in": "r²SCAN+rVV10", "before_relaxation": {"source": "a calculated one from the Alexandria database", "space_group": "R3m", "cell": {"a": 4.159, "c": 21.066}, "sites": [["Mn", "3a", 0, 0, 0], ["Pd", "3a", 0, 0, 0.2636], ["Te", "3a", 0, 0, 0.392], ["Te", "3a", 0, 0, 0.8743]]}}, "values": {"formation_energy_eV_per_atom": -0.366, "energy_above_hull_meV_per_atom": 105, "cohesive_energy_eV_per_atom": 3.59, "band_gap_eV": 0.0, "states_at_fermi_level_per_eV_per_atom": 0.41, "unenhanced_sommerfeld_coefficient_mJ_per_K2_per_mol_of_atoms": 0.96, "density_g_per_cm3": 6.75, "volume_Å3_per_atom": 25.62, "magnetic_order": "ferromagnetic", "kind_of_order_is_decided_in_this_method": true, "net_moment_μB_per_formula_unit": 3.75, "formation_energy_with_spin_orbit_eV_per_atom": -0.36, "band_gap_with_spin_orbit_eV": 0.0, "states_at_fermi_level_with_spin_orbit_per_eV_per_atom": 0.42, "dimensions_of_bonding": 2, "is_polar": true, "nearest_neighbours_Å": {"Pd–Te": 2.66, "Mn–Te": 2.67}, "neighbours": {"Mn": "4 Te (1 at 2.67 and 3 at 2.69 Å) and 3 Pd at 2.80 Å [MnTe₄ tetrahedron, angles 100 to 118°]", "Pd": "4 Te (3 at 2.66 and 1 at 2.72 Å) and 3 Mn at 2.80 Å [PdTe₄ tetrahedron, angles 101 to 117°]", "Te1": "3 Mn at 2.69 Å and 1 Pd at 2.72 Å", "Te2": "3 Pd at 2.66 Å and 1 Mn at 2.67 Å"}, "lowest_mixture_of_other_formulas": [{"formula": "MnTe", "space_group": "P4/nmm", "share_of_atoms": 0.5, "formation_energy_eV_per_atom": -0.568, "structure_is_from": "our own calculations"}, {"formula": "Pd3Te2", "space_group": "R32", "share_of_atoms": 0.312, "formation_energy_eV_per_atom": -0.389, "structure_is_from": "OQMD"}, {"formula": "PdTe2", "space_group": "P-3m1", "share_of_atoms": 0.188, "formation_energy_eV_per_atom": -0.349, "structure_is_from": "the Materials Project"}], "energy_above_that_mixture_meV_per_atom": 105}, "notes_on_the_results": {"notes": ["Through its 4 Te, Mn shares edges with 3 Pd, and corners with 6 Mn (Mn–Te–Mn 100°). Through its 4 Te, Pd shares edges with 3 Mn, and corners with 6 Pd (Pd–Te–Pd 101°).", "The strongest bonds, judged by their lengths, form layers, and the shortest contact between those is Te–Te at 3.87 Å.", "The formation energy is relative to antiferromagnetic δ-Mn (lower in r²SCAN+rVV10 than its usual form), fcc Pd (ferromagnetic in r²SCAN+rVV10, unlike the real metal; the moments lower that metal by about 10 meV per Pd atom) and trigonal Te.", "The MnTe in the mixture lies 12 meV per atom below its usual form, which is in space group P6_3/mmc (COD 1537607)."]}, "run_times": {"relaxation_and_ground_state": ["The learned potential PET-OMat, first guess at the structure, which DFT may not use (4 atoms): 13 s on 4 vCPUs (AMD EPYC).", "r²SCAN+rVV10 single point, 9 runs (spin-polarised): from 10 s (4 atoms, 108 k-points) to 17 s (4 atoms, 784 k-points, light settings) on 4 vCPUs (AMD EPYC), summing to 1.9 min.", "r²SCAN+rVV10 single point, 6 runs (spin-polarised, light settings): from 9 s (8 atoms, 256 k-points) to 23 s (16 atoms, 128 k-points) on 16 vCPUs (AMD EPYC), summing to 77 s.", "r²SCAN+rVV10 relaxation, 4 runs (spin-polarised): from 11 s (4 atoms, 392 k-points, 7 steps) to 83 s (16 atoms, 512 k-points, 4 steps) on 16 vCPUs (AMD EPYC), summing to 2.4 min.", "r²SCAN+rVV10 single point with band energies (4 atoms, 2,048 k-points, bands at 213 k-points, spin-polarised): 22 s on 16 vCPUs (AMD EPYC).", "r²SCAN+rVV10 single point with density of states (4 atoms, 1,372 k-points, spin-polarised): 16 s on 16 vCPUs (AMD EPYC).", "r²SCAN+rVV10+SOC single point with density of states (4 atoms, 1,372 k-points): 39 s on 16 vCPUs (AMD EPYC).", "Together these used 88 vCPU-minutes."]}}